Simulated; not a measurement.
{"series": "The residual resistivity of amorphous Ti–W–N with Ti:W about 4:1", "what_changes": "the share of N", "about": "These values are gathered from the members' own records, and the series may have further members that aren't given here. A pair of members is compared in the methods that have both. The methods disagree on it if two put it in opposite orders, each by more than any stated margin, and it's otherwise too close to tell if one is within that margin. Signs are counted likewise. A percentage is null where the mean size is within the margin. Agreement between methods doesn't show that they're right.", "quantities": [{"quantity": "the residual resistivity, in µΩ·cm", "methods_and_checks": ["The Kubo–Greenwood formula on plane-wave DFT in VASP, with our own extrapolation from an added scattering rate η to none, in three glasses of about 140 atoms that a learned potential quenched, with their atoms at rest after relaxations by a learned potential and then PBEsol. The cells' scatter leaves a value unsure by several per cent or more, in all the methods alike, so close members' order is unsure. We haven't tested the size of the glass's cell, or the speed of its quench. This method missed its lab check on glasses. r²SCAN (or PBEsol, for one with moments) was off by a factor of 1.5 on average, where our limit for passing is 1.35, against the measured resistivities of 14 amorphous alloys of transition metals with Si, Al or N. It was too low for 12 of them, and sevenfold too low for the richest in Si. It also put two of Ti with Si in the wrong order, among three pairs that differ only in composition. All were of two elements, only one had N, and none had Cu, Ru, Rh, Ir, B, C, O or two transition metals."], "members": [{"member": "10.0 at.% N", "note": "A glass began to crystallise in its first quench, and was cooled again faster.", "r²SCAN": 166.0, "PBEsol": 151.0, "LDA": 147.0}, {"member": "25.0 at.% N", "r²SCAN": 200.0, "PBEsol": 184.0, "LDA": 179.0}, {"member": "40.0 at.% N", "note": "A glass began to crystallise in its first quench, and was cooled again faster.", "r²SCAN": 231.0, "PBEsol": 215.0, "LDA": 213.0}], "agreement": {"margin": 10.0, "all methods": {"on_each_member's_sign": {"agree": 3, "disagree": 0}, "on_each_pair's_order": {"agree": 3, "disagree": 0}}, "PBEsol against r²SCAN": {"on_each_member's_sign": {"agree": 3, "disagree": 0}, "on_each_pair's_order": {"agree": 3, "disagree": 0}, "mean_difference": -15.7, "mean_absolute_difference_as_percent_of_the_mean_size": 7.9, "mean_absolute_difference_in_changes_between_members_as_percent_of_their_mean_size": 1.5}, "LDA against r²SCAN": {"on_each_member's_sign": {"agree": 3, "disagree": 0}, "on_each_pair's_order": {"agree": 3, "disagree": 0}, "mean_difference": -19.3, "mean_absolute_difference_as_percent_of_the_mean_size": 9.7, "mean_absolute_difference_in_changes_between_members_as_percent_of_their_mean_size": 4.6}}}]}